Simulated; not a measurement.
{"formula": "Sr2Ni2Cu15", "space_group": "R-3m", "property": "orbital make-up of the electronic states", "method": {"name": "r²SCAN, with Löwdin's projections of the states", "program": "our DFT code", "known_error": "In our tests on 61 crystals, our DFT code and VASP agreed within 0.05 eV on a centre and 1 point on a share nine times in ten, but another choice of orbitals often changes a share by 10 to 60% of itself, and typically moves a centre by 0.1 eV, or by 0.3 for an early metal's d and 0.7 for a metal's p."}, "notes": ["Our DFT code projects the states on free atoms' orbitals, made orthogonal by Löwdin's method, and our own script averages over energy, so counts and shares are approximate.", "A shell's centre is the mean energy of the middle 80% of its filled states, over all its element's atoms, and its marks are the means around their 10% and 90% points. Its count includes its share of the bonds, so a formally empty shell has one too.", "Energies are from the Fermi level, and states are counted down to −12 eV. A shell may have gaps between its marks, so its centre is a mean and needn't be a level. Weight in a distant band can pull a mark far out, and the centre too.", "Densities of states are of both spins, and are converged to about 5%, except beside narrow peaks and in dips. Those at the Fermi level are averaged over about 0.1 eV, so beside a steep edge they take in its tail.", "The empty d shell of Sr is projected on for the shares, and not for the counts.", "The d shell of Sr is wide enough to take in part of the neighbours' states, so its weight at the Fermi level can be too high."], "caution": "Some of these results are doubtful; see the notes after them.", "structure": {"cell": {"a": 8.588, "c": 12.392}, "sites": [["Sr", "6c", 0, 0, 0.3411], ["Ni", "6c", 0, 0, 0.0944], ["Cu", "9d", 0.5, 0, 0.5], ["Cu", "18f", 0.284, 0, 0], ["Cu", "18h", 0.162, 0.838, 0.177]], "relaxed_in": "r²SCAN", "starting_structure": "a calculated one from the Alexandria database"}, "values": {"filled_shells": {"Ni 3d": {"electrons_per_atom": 9.0, "centre_eV": -1.27, "lower_mark_eV": -3.3, "upper_mark_eV": -0.4}, "Cu 3d": {"electrons_per_atom": 9.8, "centre_eV": -3.05, "lower_mark_eV": -4.4, "upper_mark_eV": -1.9}}, "states_at_the_fermi_level_per_eV_per_atom": 0.39, "mean_states_per_eV_per_atom_in_ranges_from_the_fermi_level": {"−1.5 to 0 eV": 0.82, "−0.3 to 0 eV": 0.47, "0 to 0.3 eV": 0.36, "0 to 1.5 eV": 0.39}, "shares_at_the_fermi_level_percent": {"Ni 3d": 25, "Cu 3d": 19, "Sr 4d": 10, "the rest": 46}, "states_at_the_fermi_level_per_eV_per_atom_of_its_element": {"Sr 4d": 0.37, "Ni 3d": 0.92, "Cu 3d": 0.093}}, "ground_state": {"method": "r²SCAN", "program": "our DFT code", "energy_above_hull_meV_per_atom": 46, "magnetic_order": "none"}, "notes_on_the_results": {"notes": ["Within 1.5 eV of the Fermi level the density of states, per eV and atom and averaged over about 0.1 eV, is highest (1.09) at −1.05 eV. Within 1.5 eV of the Fermi level it is lowest (0.29) at +0.35 eV.", "The rest of the states lies in shells that aren't named, such as most elements' outer s, or in no orbital, as between the atoms. At the Fermi level it is so large that the named shells are a poor description. Most metals' empty p shells aren't projected on, so their neighbours' counts and shares take in part of that weight."]}, "run_times": {"this_property": ["Our DFT code, r²SCAN single point with density of states, 2 runs (19 atoms, 6×6×6 k-mesh, 11×11×11 k-mesh for the density of states): 41 s to 1.9 min each on 16 vCPUs.", "Of these, the runs added for the analysis of the shells (methods run: r²SCAN) used 11 vCPU-minutes.", "Of these, the runs added for the analysis of the Fermi level (methods run: r²SCAN) used 30 vCPU-minutes.", "A calculation may also rest on runs that weren't added for it."]}}